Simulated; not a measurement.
{"formula": "K2TaVO6", "space_group": "P4mm", "property": "band gap", "method": {"name": "HSE06, without phonons or spin–orbit coupling, but for the values that name the coupling", "program": "dft", "known_error": "In our tests on 25 oxides of early transition metals to which it gave 2 to 4 eV, HSE06 missed the measured gap, mostly an edge of absorption, by 0.4 eV on average, and was usually too wide."}, "notes": ["The change that spin–orbit coupling makes to the gap is from HSE06 made self-consistent with it."], "caution": "The crystal's structure or ground state is in some doubt; see the notes after the results.", "structure": {"cell": {"a": 5.431, "c": 4.164}, "sites": [["K", "2c", 0.5, 0, 0], ["Ta", "1a", 0, 0, 0.5099], ["V", "1b", 0.5, 0.5, 0.5414], ["O", "1a", 0, 0, 0.9612], ["O", "1b", 0.5, 0.5, 0.9328], ["O", "4d", 0.2577, 0.2577, 0.4702]], "relaxed_in": "r²SCAN", "starting_structure": "a calculated one from the Alexandria database"}, "values": {"band_gap_eV": 2.03, "gap_type": "indirect, but nearly direct", "valence_top_at": "Z", "conduction_bottom_at": "Γ", "least_direct_gap_eV": 2.05, "least_direct_gap_at": "Γ", "band_gap_with_spin_orbit_eV": 2.03, "least_direct_gap_with_spin_orbit_eV": 2.05}, "ground_state": {"method": "r²SCAN", "program": "dft", "energy_above_hull_meV_per_atom": 70, "band_gap_eV": 1.03, "band_gap_with_spin_orbit_eV": 1.03, "magnetic_order": "none"}, "notes_on_the_results": {"notes": ["The remaining notes are on the crystal's structure and ground state.", "The crystal's relaxation moved far from the starting structure."]}, "run_times": {"this_property": ["HSE06 single point with band energies (10 atoms, 175 k-points, bands at 1 k-point): 25 s on 16 vCPUs (Intel Xeon).", "HSE06 single point (10 atoms, 36 k-points): 7 s on 16 vCPUs (Intel Xeon).", "HSE06+SOC single point (10 atoms, 36 k-points): 23 s on 16 vCPUs (Intel Xeon).", "Together these used 15 vCPU-minutes."]}}